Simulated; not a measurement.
{"formula": "Ca3SbN", "space_group": "Pm-3m", "property": "effective masses", "method": {"name": "r²SCAN without spin–orbit coupling or phonons, as the bare bands' conductivity masses, averaged over each edge's carriers at 300 K", "program": "The DFT code and BoltzTraP2 26.3.1", "known_error": "In our tests against HSE06 with spin–orbit coupling, r²SCAN's mean masses were 8% off for the electrons of 12 semiconductors and 13% off for the holes of nine, which were mostly too light."}, "notes": ["The distance to the next band is the least at one k-point, among the states within 0.1 eV of the edge.", "Spin–orbit coupling on its heavy atoms can change the masses markedly.", "Spin–orbit coupling splits a degenerate valence top, and in our tests on nine cubic crystals made the holes' density-of-states mass 1.8 times lighter.", "The remaining notes are on the crystal's structure and ground state.", "With spin–orbit coupling a gap in r²SCAN is usually too narrow, so it needn't be nearer the real one than the gap without."], "caution": "The crystal's structure or ground state is in some doubt; see the notes after the results.", "values": {"electron_mass_mₑ": 0.29, "electron_density_of_states_mass_mₑ": 0.53, "effective_density_of_conduction_states_at_300_K_per_cm3": 9.7e+18, "conduction_bottom_at": "Γ", "distance_to_the_next_conduction_band_eV": 0.0, "hole_mass_mₑ": 0.32, "hole_density_of_states_mass_mₑ": 0.61, "effective_density_of_valence_states_at_300_K_per_cm3": 1.2e+19, "valence_top_at": "Γ", "distance_to_the_next_valence_band_eV": 0.0}, "structure": {"cell": {"a": 4.846}, "sites": [["Ca", "3c", 0, 0.5, 0.5], ["Sb", "1a", 0, 0, 0], ["N", "1b", 0.5, 0.5, 0.5]], "relaxed_in": "r²SCAN", "starting_structure": "a calculated one from the Materials Project"}, "ground_state": {"method": "r²SCAN", "program": "dft", "energy_above_hull_meV_per_atom": 0, "magnetic_order": "none"}, "notes_on_the_results": {"notes": ["Two bands meet at the conduction bottom.", "Three bands meet at the valence top.", "The remaining notes are on the crystal's structure and ground state.", "Learned potentials relaxed some other structures of this formula and put them higher, and DFT didn't calculate them, so one may still be lower.", "Without spin–orbit coupling, a narrow gap in r²SCAN of a compound of Sb, Te, Hg or Tl can be too wide as well as too narrow."]}, "run_times": {"this_property": ["r²SCAN single point with band energies, 6 runs (5 atoms, 256 k-points): from 5 s (bands at 28 k-points) to 8 s (bands at 320 k-points) on 4 vCPUs (AMD EPYC), summing to 40 s.", "BoltzTraP2, band interpolation and Boltzmann transport (5 atoms, 5 bands, 149 irreducible k-points): 7 s on 4 vCPUs (AMD EPYC).", "Together these used 3.1 vCPU-minutes."]}}